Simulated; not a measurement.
{"molecule": "FeCl3", "what": "The cross section and rate for the ionisation of iron trichloride by electrons, with its polarisability, in the gas", "formula": "Cl3Fe", "about": "Each species is calculated as one molecule in vacuum, in its lowest form found. Molecules are chosen to fill series, and some have never been made.", "series": ["The ions of MCl3, in the gas", "The ions of FeX3, in the gas", "The ions of FeClₙ, in the gas"], "method": {"structure": "The lowest form found of the neutral, a sextet, from starts that the learned potential OrbMol-v2 proposed. It was relaxed in ωB97X-D3(BJ), in PySCF.", "cross_section": "The binary-encounter-Bethe (BEB) model of Kim and Rudd (Phys. Rev. A 50, 3954), a formula with no fitted constant, on the binding and kinetic energies of Hartree–Fock orbitals from PySCF 2.15.1. Those are in def2-TZVP. The level with the largest share (95%) of the orbital that ωB97X-D3(BJ)'s ion lacks is moved to ωB97M-V's vertical ionisation energy, as is any that lies above that, and the others keep Hartree–Fock's energies, which are often too deep. The rates depend strongly on those levels, so they're rougher than the peak. It's the total over all the ions that a collision gives, but leaves out excitation followed by autoionisation. Orbitals of like energies are listed together. Atoms beyond Ne have that basis uncontracted, and SBKJC core potentials, after Huo and Kim (Chem. Phys. Lett. 319, 576). Ionisation from those cores is left out.", "on_G₀W₀'s_levels": "The same sum, on ωB97X-D3(BJ)'s orbitals in that basis, with their binding energies from PySCF's G₀W₀ (density-fitted, by analytic continuation), and with no level moved. Each estimates a band of the photoelectron spectrum, without spin–orbit coupling, though beyond about 20 eV a real band often breaks up into satellites. Levels that DFT puts deeper than 40 eV only keep DFT's energies, and are marked so. A level's make-up is Löwdin's, in the free atoms' orbitals. Each spin has levels of its own, which only roughly stand for the ion's multiplets.", "dipole_and_polarisability": "ωB97M-V without its VV10 term, in PySCF, with all electrons in x2c-TZVPPall and diffuse functions. The polarisability is the electronic part alone, from the dipole in small static fields."}, "checks_against_measurements": ["On 1 measured peak cross section of a transition metal's compound, BEB on Hartree–Fock's levels is off by 0.30 Å² (2.0%), but that is too few to judge. BEB on G₀W₀'s levels is off by 9.7%.", "The rates, and the cross sections away from the peak, aren't checked.", "On 23 measured first photoelectron bands of transition metals' compounds (mostly closed shells), G₀W₀ is off by a mean of 0.25 eV (2.6%) and at most 0.7 eV, which passes the limit of 5% that was set beforehand. Their deeper levels aren't checked.", "On 16 measured polarisabilities (of hydrides, halides, three metallocenes and OsO4), ωB97M-V is off by a mean of 0.31 Å³ (3.6%), which passes the limit of 6% that was set beforehand, as do its trends. It had no case like this one, so this counts as unchecked."], "vertical_ionisation_energy_eV": {"ωB97M-V": 11.49, "PBE0-D3(BJ)": 11.15, "r²SCAN-D4": 10.97, "B2GP-PLYP-D3(BJ)": 11.31, "CCSD(T)": 11.56}, "Hartree–Fock_orbitals_[binding_eV,kinetic_eV,electrons]": [[12.3, 23.9, 1, "moved to the ionisation energy"], [12.9, 34.3, 2], [13.1, 25.5, 5], [13.4, 21.3, 1], [13.7, 23.0, 3], [14.4, 24.6, 2], [14.6, 32.2, 2], [15.9, 24.7, 2], [26.2, 192.4, 3], [26.6, 212.0, 2], [29.7, 15.6, 3], [30.2, 34.3, 2], [30.5, 25.7, 1], [74.3, 103.5, 3], [90.1, 107.7, 3], [116.4, 56.3, 1], [129.7, 57.7, 1]], "BEB_cross_section_Å²": {"12 eV": 0.0276, "15 eV": 0.979, "20 eV": 3.89, "30 eV": 7.63, "50 eV": 10.8, "70 eV": 11.4, "100 eV": 11.1, "200 eV": 8.88, "500 eV": 5.28, "1000 eV": 3.23}, "its_peak": {"eV": 74, "Å²": 11.4}, "BEB_rate_coefficient_for_Maxwellian_electrons_m³_per_s": {"kT = 2 eV": {"value": 1.3e-16, "with_the_methods'_highest_and_lowest_ionisation_energies": [1.3e-16, 1.4e-16]}, "kT = 3 eV": {"value": 1.5e-15, "with_the_methods'_highest_and_lowest_ionisation_energies": [1.5e-15, 1.6e-15]}, "kT = 5 eV": {"value": 1.3e-14, "with_the_methods'_highest_and_lowest_ionisation_energies": [1.3e-14, 1.3e-14]}, "kT = 10 eV": {"value": 7.4e-14, "with_the_methods'_highest_and_lowest_ionisation_energies": [7.4e-14, 7.5e-14]}}, "on_G₀W₀'s_levels": {"G₀W₀_levels_[binding_eV,kinetic_eV,electrons,make-up]": [[11.6, 24.3, 1, "100% Cl 3p"], [11.6, 57.0, 2, "90% Cl 3p"], [12.2, 24.5, 1, "100% Cl 3p"], [12.3, 21.6, 1, "97% Cl 3p"], [12.3, 36.9, 4, "90% Cl 3p"], [12.7, 24.1, 2, "95% Cl 3p"], [13.0, 22.1, 1, "98% Cl 3p"], [13.4, 25.4, 2, "97% Cl 3p"], [13.5, 50.3, 2, "75% Cl 3p, 22% Fe 3d"], [14.4, 29.0, 1, "78% Cl 3p"], [14.5, 39.1, 1, "73% Cl 3p"], [16.9, 178.1, 3, "87% Fe 3d"], [16.9, 196.2, 2, "96% Fe 3d"], [25.2, 16.9, 5, "94% Cl 3s"], [25.7, 16.2, 1, "84% Cl 3s"], [65.6, 103.1, 3, "99% Fe 3p", "DFT's"], [71.9, 105.7, 3, "100% Fe 3p", "DFT's"], [101.2, 55.9, 1, "99% Fe 3s", "DFT's"], [107.2, 56.8, 1, "99% Fe 3s", "DFT's"]], "BEB_cross_section_Å²": {"12 eV": 0.0482, "15 eV": 1.61, "20 eV": 4.72, "30 eV": 8.85, "50 eV": 12.3, "70 eV": 13.0, "100 eV": 12.7, "200 eV": 10.2, "500 eV": 6.11, "1000 eV": 3.75}, "its_peak": {"eV": 75, "Å²": 13.0}, "BEB_rate_coefficient_for_Maxwellian_electrons_m³_per_s": {"kT = 2 eV": 2e-16, "kT = 3 eV": 2.1e-15, "kT = 5 eV": 1.6e-14, "kT = 10 eV": 8.7e-14}, "agreement": "Its first level, at 11.56 eV, is 1% above ωB97M-V's vertical ionisation energy. Its peak is 14% above that on Hartree–Fock's levels, and its rate at kT = 3 eV is 36% above theirs."}, "in_ωB97M-V": {"dipole_moment_D": 0.0, "mean_polarisability_Å³": 11.7}, "atoms_in_ωB97X-D3(BJ)_Å": "Fe 0.000 0.000 0.000; Cl -1.400 0.908 -1.310; Cl 0.242 0.736 1.975; Cl 1.160 -1.647 -0.666", "run_times": ["ωB97X-D3(BJ) relaxations of a neutral species, with its vibrations, and its single points in four functionals and with spin–orbit coupling, and its ions at that structure, its Hartree–Fock orbitals and its dipole in small fields, in PySCF (4 atoms): 421 s on 4 vCPUs (AMD EPYC).", "ωB97X-D3(BJ) single points of a neutral and its cation, with the neutral's Hartree–Fock orbitals and G0W0 levels, in PySCF (4 atoms): 50 s on 4 vCPUs (AMD EPYC)."]}